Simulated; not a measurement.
{"formula": "AlTaO4", "space_group": "C2/m", "property": "point defect", "of": {"defect": "interstitial O"}, "method": {"name": "r²SCAN supercell at one k-point, searched from several starting structures in PBEsol, relaxed in VASP, given its energies by single points in our DFT code, corrected for its size, and set against HSE06's band edges", "program": "VASP 6.6.1 for the supercells' structures, with our DFT code for their energies, our DFT code for the band edges and the permittivity, and pydefect 0.10.1 for the correction", "known_error": "This sort of defect wasn't checked systematically, but donors' levels deeper than 0.1 eV were 0.4 eV from measured ones on average, and anion vacancies' 0.6 eV; formation energies were 0.5 eV off for Schottky and Frenkel pairs, nearly all in halides, and a like calculation of neutral oxygen vacancies was 0.8 eV off. All those tests but the oxygen vacancies' had VASP's energies for the supercells, and not our DFT code's. The cells weren't relaxed again in our DFT code, which would usually change the energies only slightly. A capture's relaxation and emission peak are more sensitive to that."}, "notes": ["Charges from +2 to −2 were calculated, in a supercell of 96 atoms whose images lie 9.9 Å apart. There, at one mean-value k-point, away from Γ, VASP relaxed 13 defect structures with PBEsol, and then, with r²SCAN, the best at each charge that the defect held. A relaxation stops, often at its first step in the second functional, once it is predicted to gain under 4 meV more in the first or 8 meV in the second, and that gain is counted. One that runs out of steps may have up to 50 meV left. The size correction (after Kumagai and Oba) uses a static permittivity of 9.0 to 13.3 by axis.", "The remaining notes are on the crystal's structure and ground state.", "A real form can lie above another if it is made at high pressure or temperature. DFT can also misrank two forms, as r²SCAN puts rutile above anatase, and hcp Co above bcc.", "In a wide-gap oxide of Ti, V, Nb, Ta, Mo or W, the gap in r²SCAN is typically 0 to 15% below the measured edge of absorption, by our tests."], "caution": "Some of these results are doubtful; see the notes after them.", "values": {"host_band_gap_eV": 5.74, "stable_charges": [2, 1, 0, -2], "further_charges_may_be_stable": true, "transition_levels": [{"charges": "+2/+1", "above_valence_band_eV": 0.13, "below_conduction_band_eV": 5.61}, {"charges": "+1/0", "above_valence_band_eV": 1.86, "below_conduction_band_eV": 3.89}, {"charges": "0/-2", "above_valence_band_eV": 2.98, "below_conduction_band_eV": 2.77}], "formation_energy_with_fermi_level_at_valence_band_top_eV": {"+2": 0.74, "+1": 0.88, "0": 2.73, "-1": 5.78, "-2": 8.69}, "formation_energy_with_fermi_level_in_mid_gap_eV": 2.73, "growth_for_these_energies": {"favours_the_defect": "most", "chemical_potentials_from_elements_at_0_K_eV": {"O": -1.1}, "in_equilibrium_with": ["O₂ gas at 1000 K and 1 bar"]}, "opposite_growth": {"chemical_potentials_from_elements_at_0_K_eV": {"O": -4.33}, "in_equilibrium_with": ["solid Al₂O₃ from the Materials Project", "solid Al₂Ta₆O₁₁ from our own calculations"], "adds_to_formation_energy_eV": 3.24}, "unpaired_electrons": {"+2": 0, "+1": 1, "0": 0, "-2": 0}, "capture_of_a_carrier": {"charge_before": -2, "captures": "hole", "zero_phonon_line_eV": 2.91, "relaxation_energy_eV": null, "mean_phonon_energy_meV": null, "huang_rhys_factor": null, "classical_barrier_to_nonradiative_capture_eV": null, "emission_peak_if_radiative_eV": null, "emission_width_at_300_K_eV": null}}, "structure": {"cell": {"a": 12.131, "b": 3.779, "c": 6.457, "beta": 107.69}, "sites": [["Al", "4i", 0.2009, 0, 0.3208], ["Ta", "4i", 0.1057, 0, 0.7334], ["O", "4i", 0.0576, 0, 0.3646], ["O", "4i", 0.1413, 0, 0.026], ["O", "4i", 0.2623, 0, 0.642], ["O", "4i", 0.3585, 0, 0.2974]], "relaxed_in": "r²SCAN", "starting_structure": "a measured one from the Crystallography Open Database"}, "ground_state": {"method": "r²SCAN", "program": "our DFT code", "energy_above_hull_meV_per_atom": 7, "magnetic_order": "none"}, "notes_on_the_results": {"notes": ["Aligned by the mean electrostatic potential, HSE06's valence-band top lies 0.76 eV below r²SCAN's, and its conduction-band bottom 0.33 eV above r²SCAN's, whose gap is 4.65 eV with the supercell's settings. These values leave out spin–orbit coupling, which hardly changes the ground state's gap. Unless it is said below, a deep level stays put while those edges move, so its depth changes by that edge's shift.", "The formation energies and levels are from single points in our DFT code with r²SCAN, at the same k-point, on the structures that VASP relaxed: the perfect cell's and the defect's at charges of +2, +1, 0, −1 and −2. The elements' energies are our DFT code's too, as the chemical potentials are. The structures, the spins, the orbitals that decide which states count and the relaxation that follows a capture are VASP's. So are r²SCAN's own gap and band edges above, and the energy by which the perfect crystal traps a carrier, which therefore compares only roughly with the energies here.", "The level (0/−2) takes more than one electron at once, but there the charge −1 lies 0.07 eV higher, so near that a negative U isn't shown.", "At a charge of −2, it has 2 Ta at 1.99 Å and 1 O at 2.24 Å. At a charge of 0, it has 1 O at 1.51 Å. At a charge of +1, with one unpaired electron and 87% of the atoms' spin on two O, it has 1 O at 1.36 Å. At a charge of +2, it has 2 O at 1.49 Å.", "From its element at 0 K, whatever else that would form, it costs 1.10 eV less.", "At a charge of −2 the defect can capture a hole from the valence-band top, which frees 2.91 eV. The energy that the atoms then give to phonons is uncertain, since before they move the captured carrier may lie partly in a band, so it isn't given, and nor is what follows from it. Any error in HSE06's gap passes into these energies. This capture is at the level (−1/−2), 2.91 eV above the valence-band top and 2.83 eV below the conduction-band bottom. That isn't among the levels above, since the state at a charge of −1 misses being stable by 0.07 eV where it comes nearest. In that state, with one unpaired electron and 76% of the atoms' spin on one O, it has 2 Ta at 2.20 Å and 5 O at 2.27 to 2.57 Å. The hole is taken from its band's edge, though by this method it first traps itself in this crystal, by 0.71 eV, which would lower the zero-phonon line by as much.", "That near the valence-band top, and at so high a charge, (+2/+1) may not lie in the gap at all, given the error of the correction for the cell's size.", "O₂ is taken as no richer than at 1000 K and 1 bar, and all else is at 0 K. With the Fermi level less than 1.40 eV below the conduction-band bottom its energy is below zero, so it would form until it had pushed the Fermi level back.", "The level (+2/+1) lies inside r²SCAN's own valence band, and would leave the gap if it moved with that edge to HSE06's. By this method, the last hole at a charge of +2 is bound hardly more deeply, if at all, than one that traps itself in the perfect crystal, which gains 0.71 eV with its self-interaction avoided. So it may belong or pass to the host, and that charge may not be stable. Each charge's spin was chosen in PBEsol, at a k-point that splits degenerate levels, so a higher one may be the true one. Only its likeliest places were calculated, so a lower one may have been missed. Only the nearest neighbours are listed, so longer bonds may be left out. In such a compound of Ta, HSE06's gap may be too wide as well as too narrow, and the levels' depths err with it. The edges' error also passes into the formation energies of charged states, and of those with a shallow or localised carrier.", "The remaining notes are on the crystal's structure and ground state.", "The crystal lies 7 meV per atom above another structure of this formula, a measured one (COD 9004254) in space group Pbcn."]}, "run_times": {"this_property": ["Our DFT code, r²SCAN single point, 7 runs: from 5 s (12 atoms, 72 k-points) to 3.2 min (97 atoms, 1 k-point, spin-polarised, charged cell) on 4 vCPUs (Intel Xeon), summing to 12 min.", "Our DFT code, HSE06 single point with band energies (12 atoms, 36 k-points, bands at 7 k-points): 35 s on 16 vCPUs (AMD EPYC).", "Our DFT code, r²SCAN single point with band energies (12 atoms, 128 k-points, bands at 4 k-points): 8 s on 4 vCPUs (AMD EPYC).", "Our DFT code, r²SCAN DFPT Γ-point phonons, permittivity and Born charges with their ground state (12 atoms, 72 k-points, further k-points of its own for the field's response): 15 s on 16 vCPUs (AMD EPYC).", "pydefect, finite-size charge corrections, 15 runs: 2 to 4 s each on 4 vCPUs (AMD EPYC), summing to 43 s.", "Its runs, timed or not, include those on the perfect crystal, and any on an element, but not those behind its hull of competing phases."]}}